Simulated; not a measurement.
{"formula": "KLaTe2", "space_group": "R-3m", "property": "self-trapping of a carrier as a small polaron", "of": {"carrier": "hole"}, "method": {"name": "r²SCAN+rVV10 supercell at one k-point, searched from several distortions in PBEsol, with the carrier's self-interaction avoided by taking its energy from an orbital of the distorted, neutral cell and its forces from a run with a twentieth of it, and corrected for the cell's size", "program": "VASP 6.6.1, with our DFT code for the permittivities, and pydefect 0.10.1 for the correction", "known_error": "In 34 cases in oxides and halides, of which only three were free holes, it agreed with measurement on whether a carrier traps itself."}, "notes": ["A starting distortion around a single atom was calculated for Te, and for no other element.", "The values leave out spin–orbit coupling.", "The remaining notes are on the crystal's structure and ground state.", "The gap in r²SCAN+rVV10 is typically 20 to 30% too narrow, by our tests.", "With spin–orbit coupling a gap in r²SCAN+rVV10 is usually too narrow, so it needn't be nearer the real one than the gap without."], "values": {"trapping_energy_eV": 0.0}, "structure": {"cell": {"a": 4.686, "c": 24.219}, "sites": [["K", "3a", 0, 0, 0], ["La", "3b", 0, 0, 0.5], ["Te", "6c", 0, 0, 0.2402]], "relaxed_in": "r²SCAN+rVV10", "starting_structure": "a measured one from the Crystallography Open Database"}, "ground_state": {"method": "r²SCAN+rVV10", "program": "our DFT code", "energy_above_hull_meV_per_atom": 0, "magnetic_order": "none"}, "notes_on_the_results": {"notes": ["The supercell has 48 atoms, and its images lie 12.7 Å apart. In that cell, at one mean-value k-point, away from Γ, VASP relaxed three starting distortions with PBEsol, and then with r²SCAN+rVV10 the two lowest that stayed localised. In r²SCAN+rVV10, at that k-point, the undistorted cell's highest filled orbital is 84% on Te and 11% on La, counting only what lies within spheres about the atoms.", "No self-trapped hole was found. Held on a pair of Te that were 4.46 Å apart, it costs 0.15 eV more than a free hole at the valence-band top, and is on the verge of spreading out. So the trapping energy is given as 0. A large polaron, wider than the cell, isn't ruled out."]}, "run_times": {"this_property": ["Our DFT code, r²SCAN single point, 2 runs (4 atoms): 5 s (64 k-points) and 7 s (256 k-points) on 4 vCPUs (AMD EPYC).", "Our DFT code, r²SCAN single point with band energies, 2 runs (4 atoms, 64 k-points): 5 s (bands at 13 k-points) and 7 s (bands at 48 k-points) on 4 vCPUs (AMD EPYC).", "Our DFT code, r²SCAN DFPT Γ-point phonons, permittivity and Born charges with their ground state (4 atoms, 108 k-points, further k-points of its own for the field's response): 29 s on 4 vCPUs (AMD EPYC).", "pydefect, finite-size charge corrections, 5 runs: 3 to 4 s each on 4 vCPUs (AMD EPYC), summing to 16 s."]}}